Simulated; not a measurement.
{"formula": "Eu2Ir3Ga9", "space_group": "Cmcm", "property": "magnetic ground state among collinear orders", "method": {"name": "r²SCAN", "program": "dft", "known_error": "On compounds whose moments are Eu's in our tests, it told rightly whether a magnet has a net moment or is an antiferromagnet in 40 of 65, gave a net moment to 25 of the 51 antiferromagnets, and gave moments to all 6 that have no magnetic order. Its competing phases and elements may have used any of our builds. Put on one zero, their energies agreed within 0.13 meV per atom in nine of ten, but about one magnetic run in fifty ended in another state."}, "notes": ["The moments are spins alone, and a site's is that within a sphere whose radius is about 0.4 of its atom's shortest bond.", "The values with spin–orbit coupling rest on a further run, with no atom moved and the spins started along c. All the others leave it out.", "r²SCAN puts Eu's filled 4f levels too high, which narrows the gap of a compound of divalent Eu or closes it, and its volume can be 5% too small. It also binds trivalent Eu too weakly, by about 0.6 eV for each Eu atom beyond its usual error, in our test against measurement.", "r²SCAN can choose the wrong magnetic order in a metal."], "caution": "Some of these results are doubtful; see the notes after them.", "values": {"magnetic_order": "antiferromagnetic", "kind_of_order_is_decided_in_this_method": true, "net_moment_μB_per_formula_unit": 0.0, "site_moments_μB": {"Eu": [6.7, -6.7]}, "with_spin_orbit": {"sizes_of_spin_moments_μB": {"Eu": 6.66}}, "without_it_on_the_same_k_points": {"sizes_of_spin_moments_μB": {"Eu": 6.7}}, "list_of_orders": [{"order": "the ground state's order (spins opposed in all of the Eu–Eu pairs at 4.28 Å, all at 4.39 Å, none at 5.47 Å and all at 5.49 Å)", "energy_meV_per_magnetic_atom": -9.5}, {"order": "spins opposed in all of the Eu–Eu pairs at 4.28 Å, all at 4.39 Å, all at 5.47 Å and none at 5.49 Å", "energy_meV_per_magnetic_atom": -9.3}, {"order": "spins opposed in none of the Eu–Eu pairs at 4.28 Å, all at 4.39 Å, none at 5.47 Å and all at 5.49 Å", "energy_meV_per_magnetic_atom": -9.2}, {"order": "spins opposed in all of the Eu–Eu pairs at 4.28 Å, all at 4.39 Å, half at 5.47 Å and half at 5.49 Å", "energy_meV_per_magnetic_atom": -8.5}, {"order": "parallel spins", "energy_meV_per_magnetic_atom": 0}]}, "structure": {"cell": {"a": 13.029, "b": 7.568, "c": 9.688}, "sites": [["Eu", "8g", 0.1647, 0.1672, 0.25], ["Ir", "4a", 0, 0, 0], ["Ir", "8e", 0.3294, 0, 0], ["Ga", "4c", 0, 0.8701, 0.25], ["Ga", "8f", 0, 0.3358, 0.0608], ["Ga", "8g", 0.1033, 0.5611, 0.25], ["Ga", "16h", 0.1654, 0.1688, 0.574]], "relaxed_in": "r²SCAN", "starting_structure": "a calculated one from the Materials Project"}, "ground_state": {"method": "r²SCAN", "program": "dft", "energy_above_hull_meV_per_atom": 0}, "notes_on_the_results": {"notes": ["By their coarse meshes of k-points, the list's energies can be several meV off.", "Spins are opposed in all of the Eu–Eu pairs at 4.29 Å and in all at 4.39 Å. The spins form alternating (100) layers, 2.2 to 4.3 Å apart.", "This is the lowest state found from 15 collinear starts. The list's distances and energies, per Eu, are from rougher runs with fewer k-points, on the structure relaxed from parallel spins. With the two compared states relaxed and with the full k-points, this state lies 9.0 meV per Eu below parallel spins. The list leaves out further states, from −8.4 up."]}}